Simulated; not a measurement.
{"formula": "PbZrO4", "space_group": "I4_1/a", "property": "orbital make-up of the electronic states", "method": {"name": "r²SCAN, with Löwdin's projections of the states", "program": "our DFT code", "known_error": "In our tests on 61 crystals, our DFT code and VASP agreed within 0.05 eV on a centre and 1 point on a share nine times in ten, but another choice of orbitals often changes a share by 10 to 60% of itself, and typically moves a centre by 0.1 eV, or by 0.3 for an early metal's d and 0.7 for a metal's p."}, "notes": ["Our DFT code projects the states on free atoms' orbitals, made orthogonal by Löwdin's method, and our own script averages over energy, so counts and shares are approximate.", "A shell's centre is the mean energy of the middle 80% of its filled states, over all its element's atoms, and its marks are the means around their 10% and 90% points. Its count includes its share of the bonds, so a formally empty shell has one too.", "What a shell has below the lowest energy that is counted, as in the 2s bands of N, O and F, is left out, so its count can be short.", "Energies are from the valence-band top, and states are counted down to −12 eV, or −17 for Pb 6s. A shell may have gaps between its marks, so its centre is a mean and needn't be a level. Weight in a distant band can pull a mark far out, and the centre too.", "The shares of the highest filled and the lowest empty state are means over any states that are degenerate with them. Those within 0.3 eV can differ, since a flatter band nearby can outweigh that state.", "The rest of the states lies in shells that aren't named, such as most elements' outer s, or in no orbital, as between the atoms. Most metals' empty p shells aren't projected on, so their neighbours' counts and shares take in part of that weight.", "These states are calculated without spin–orbit coupling, which would split Pb 6p.", "The remaining notes are on the crystal's structure and ground state.", "The gap in r²SCAN is typically 20 to 30% too narrow, by our tests."], "structure": {"origin_choice": 2, "cell": {"a": 5.209, "c": 10.763}, "sites": [["Pb", "4a", 0, 0.25, 0.125], ["Zr", "4b", 0, 0.25, 0.625], ["O", "16f", 0.2166, 0.0267, 0.7816]], "relaxed_in": "r²SCAN", "starting_structure": "a calculated one from the Open Quantum Materials Database"}, "values": {"filled_shells": {"Pb 6s": {"electrons_per_atom": 0.9, "centre_eV": -6.75, "lower_mark_eV": -7.2, "upper_mark_eV": -4.5}, "Pb 6p": {"electrons_per_atom": 0.9, "centre_eV": -3.3, "lower_mark_eV": -4.5, "upper_mark_eV": -1.2}, "Zr 4d": {"electrons_per_atom": 1.7, "centre_eV": -2.82, "lower_mark_eV": -4.7, "upper_mark_eV": -1.0}, "O 2p": {"electrons_per_atom": 4.9, "centre_eV": -1.98, "lower_mark_eV": -4.5, "upper_mark_eV": -0.4}}, "shares_within_0.3_eV_of_the_valence_band_top_percent": {"O 2p": 96, "Zr 4d": 1, "the rest": 2}, "shares_within_0.3_eV_of_the_conduction_band_bottom_percent": {"O 2p": 40, "Pb 6s": 33, "Zr 4d": 2, "the rest": 23}, "shares_of_the_highest_filled_state_percent": {"O 2p": 96, "Pb 6p": 1, "the rest": 3}, "shares_of_the_lowest_empty_state_percent": {"O 2p": 37, "Pb 6s": 33, "Zr 4d": 1, "the rest": 28}}, "ground_state": {"method": "r²SCAN", "program": "our DFT code", "energy_above_hull_meV_per_atom": 47, "magnetic_order": "none"}, "run_times": {"this_property": ["Our DFT code, r²SCAN single point with density of states (12 atoms, 6×6×6 k-mesh, 12×12×12 k-mesh for the density of states): 10 s on 16 vCPUs (AMD EPYC)."]}}